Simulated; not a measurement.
{"formula": "MgTa2O6", "space_group": "Pmn2_1", "property": "Pockels effect", "method": {"name": "r²SCAN perturbation theory for χ⁽²⁾, the Raman tensors, the Born charges and the vibrations at Γ, in a clamped cell at 0 K and at low optical frequency", "program": "The DFT code, with our own scripts for combining those by Veithen, Gonze and Ghosez's formula", "known_error": "In our tests on ten bulk crystals with gaps over 1.5 eV in r²SCAN, a main entry was typically 16% from the measured one and 0.6 to 1.3 times it, but three or four times off against films of AlN and GaN, and other entries were rougher."}, "notes": ["r is in Voigt's notation, with x, y and z along a, b and c. Symmetry gives the entries that aren't listed, and all change sign in the inverted crystal.", "Each largest value is over all polarisations of the light and directions of the field. The field's sense, which isn't given, is the one that makes r positive, and its parts' signs follow that.", "A field E changes the refractive index n by −n³rE/2.", "The values leave out spin–orbit coupling.", "The remaining notes are on the crystal's structure and ground state.", "In a wide-gap oxide of Ti, V, Nb, Ta, Mo or W, the gap in r²SCAN is typically 0 to 15% below the measured edge of absorption, by our tests."], "values": {"largest_r_pm_per_V": 16.1, "largest_n3r_pm_per_V": 157, "largest_n3r_over_the_permittivity_along_the_field_pm_per_V": 5.57, "of_the_largest_r": {"light_polarised": "along c", "field": "along c", "electrons_part_pm_per_V": 1.95, "ions_part_pm_per_V": 14.2, "clamped_permittivity_along_the_field": 28.1, "vibrations_that_give_most": [{"frequency_cm-1": 169, "part_pm_per_V": 7.82, "kinetic_energy": "72% on Ta and 25% on O"}, {"frequency_cm-1": 275, "part_pm_per_V": 1.99, "kinetic_energy": "72% on O, 16% on Ta and 12% on Mg"}, {"frequency_cm-1": 624, "part_pm_per_V": 1.69, "kinetic_energy": "99% on O"}]}, "r_pm_per_V": {"r33": -16.1, "r42": -8.21, "r23": -3.82, "r51": 1.05, "r13": 0.12}, "electrons_parts_pm_per_V": {"r33": -1.95, "r42": -0.13, "r23": -0.12, "r51": 0.22, "r13": 0.21}, "ions_parts_pm_per_V": {"r33": -14.2, "r42": -8.07, "r23": -3.7, "r51": 0.82, "r13": -0.08}, "refractive_indices_for_light_polarised": {"along a": 2.218, "along b": 2.241, "along c": 2.133}}, "measured": ["Measured on MgTa2O6 (P42/mnm): refractive index 2.07 (in the basal plane, direct focusing in a polarizing microscope).", "Measured on MgTa2O6 (P42/mnm): refractive index 2.18 (along c, direct focusing in a polarizing microscope)."], "structure": {"cell": {"a": 7.501, "b": 5.493, "c": 5.149}, "sites": [["Mg", "2a", 0, 0.1768, 0], ["Ta", "4b", 0.2475, 0.7387, 0.0233], ["O", "2a", 0, 0.2713, 0.3865], ["O", "2a", 0, 0.7882, 0.1299], ["O", "4b", 0.1827, 0.4356, 0.8545], ["O", "4b", 0.1919, 0.9777, 0.7609]], "relaxed_in": "r²SCAN", "starting_structure": "a calculated one from the Alexandria database"}, "ground_state": {"method": "r²SCAN", "program": "dft", "energy_above_hull_meV_per_atom": 77, "magnetic_order": "none"}, "notes_on_the_results": {"notes": ["The electrons' response keeps r²SCAN's own gap, which is about 3.7 eV on its k-mesh, though a mesh can miss the band edges. The cell is clamped, as above its acoustic resonances, so the part that a piezoelectric strain adds is left out.", "The product n³r is largest for about the same light and field as r.", "The ratio of n³r to the clamped permittivity along the field is largest for about the same light and field as r.", "The remaining notes are on the crystal's structure and ground state.", "The crystal lies 77 meV per atom above another structure of this formula, one built by analogy with a form of CdTa₂O₆, in space group Pbcn.", "Another structure of this formula, a measured one (COD 2002433) in space group P4_2/mnm, lies 71 meV per atom below the crystal."]}, "run_times": {"this_property": ["r²SCAN DFPT Raman tensors and χ⁽²⁾ with their ground state (18 atoms, 18 k-points, 120-point k-mesh for the density and further k-points of its own for the field's response): 5.3 min on 16 vCPUs (Intel Xeon).", "r²SCAN DFPT Γ-point phonons, permittivity and Born charges with their ground state (18 atoms, 54 k-points, further k-points of its own for the field's response): 1.7 min on 16 vCPUs (Intel Xeon).", "r²SCAN DFPT Γ-point phonons with their ground state (18 atoms, 180 k-points): 53 s on 16 vCPUs (AMD EPYC).", "Together these used 2.1 vCPU-hours."]}}